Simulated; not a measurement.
{"formula": "YCo2In5", "space_group": "Immm", "property": "electric field gradients and quadrupole couplings", "method": {"name": "r²SCAN", "program": "dft", "known_error": "In our tests on 74 crystals, none a known magnet or with a U, 83 quadrupole couplings lay typically 10% from the measured ones, but small ones can be far off, and in four salts with nearly degenerate d orbitals Fe's Mössbauer splittings were mostly 1.6 to 3 times too large."}, "notes": ["The gradients are for atoms at rest. Vzz is the tensor's principal value of largest size. A coupling is the size of eQVzz/h, for the isotope's tabulated quadrupole moment Q (Stone, IAEA, INDC(NDS)-0833, 2021). A site's number counts its element's sites in the structure's order.", "Spin–orbit coupling is left out, which can move the gradients at and beside In. In our tests it moved some heavy elements' by next to nothing, and Bi's in Bi₂Se₃ by over half.", "The gradients are those of the magnetic state, whose order, uneven filling of the orbitals or slight distortion can give a site a gradient or an asymmetry that the structure's symmetry forbids. Where it makes a site's atoms differ, the largest is given. An NQR line leaves out the hyperfine field of that order, which would split it.", "The remaining notes are on the crystal's structure and ground state.", "r²SCAN puts the magnetic metals Cr, Fe and Co too low in energy beside many of their compounds, so one that has been made can seem unstable, most of all where that element is among its competing phases."], "caution": "Some of these results are doubtful; see the notes after them.", "structure": {"cell": {"a": 4.093, "b": 7.887, "c": 10.413}, "sites": [["Y", "2a", 0, 0, 0], ["Co", "4j", 0.5, 0, 0.2483], ["In", "2d", 0.5, 0, 0.5], ["In", "8l", 0, 0.1992, 0.3472]], "relaxed_in": "r²SCAN", "starting_structure": "a guess, made by putting other elements into a known structure and scaling its cell"}, "values": {"sites": {"Y": {"Vzz_1e21_V_per_m2": 7.96, "asymmetry": 0.05}, "Co": {"Vzz_1e21_V_per_m2": 7.18, "asymmetry": 0.21, "isotope": "59Co", "quadrupole_coupling_size_MHz": 72.9, "highest_NQR_line_MHz": 15.6}, "In1": {"Vzz_1e21_V_per_m2": -16.3, "asymmetry": 0.01, "Vzz_axis": "along c (towards a neighbouring Co)", "isotope": "115In", "quadrupole_coupling_size_MHz": 303, "highest_NQR_line_MHz": 50.6}, "In2": {"Vzz_1e21_V_per_m2": -8.92, "asymmetry": 0.59, "Vzz_axis": "along b", "isotope": "115In", "quadrupole_coupling_size_MHz": 166, "highest_NQR_line_MHz": 27.0}}}, "ground_state": {"method": "r²SCAN", "program": "dft", "energy_above_hull_meV_per_atom": 197, "magnetic_order": "antiferromagnetic"}, "notes_on_the_results": {"notes": ["By Löwdin's projections, In1's p orbital along the axis of Vzz holds 0.86 electrons, and the two across it 0.67 each on average; In2's p orbital along the axis of Vzz holds 0.84 electrons, and the two across it 0.71 each on average. These counts move charge from anions to cations, so they compare only between sites with like neighbours, and to about 0.03 electron. In our tests an imbalance of under 0.2 electron followed the gradient poorly.", "At Y and Co, a coarser mesh of k-points may change the gradient by up to a quarter, or by 0.04 × 10²¹ V/m² where it is small.", "The remaining notes are on the crystal's structure and ground state.", "Only some starts reach its moments, and DFT often gives such a metal moments that the real one lacks, so this one's may not be real."]}, "run_times": {"this_property": ["r²SCAN single point with electric field gradients, 2 runs (16 atoms, spin-polarised): 35 s (270 k-points) and 75 s (600 k-points) on 16 vCPUs (AMD EPYC).", "r²SCAN single point (16 atoms, 270 k-points, spin-polarised): 49 s on 16 vCPUs (AMD EPYC).", "Together these used 42 vCPU-minutes."]}}